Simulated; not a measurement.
{"formula": "AuSn", "space_group": "Fm-3m", "property": "Mössbauer parameters", "of": {"nucleus": "119Sn"}, "method": {"name": "r²SCAN", "program": "dft", "known_error": "In our tests its isomer shifts missed 27 measured ones by 0.12 mm/s on average, and its splittings were typically a quarter off, and too large for tin(II)."}, "notes": ["The parameters are for atoms at rest. Velocities are for the γ ray of 23.87 keV.", "The isomer shift is against CaSnO₃ or SnO₂, from the density at the nucleus by a straight line that is fitted to the measured shifts of 27 sites. How well it ranks similar crystals hasn't been tested.", "The values leave out spin–orbit coupling."], "values": {"sites": {"Sn": {"isomer_shift_mm_per_s": 2.4, "quadrupole_splitting_mm_per_s": 0}}}, "structure": {"cell": {"a": 5.693}, "sites": [["Au", "4a", 0, 0, 0], ["Sn", "4b", 0.5, 0.5, 0.5]], "relaxed_in": "r²SCAN", "starting_structure": "a calculated one from the Alexandria database"}, "ground_state": {"method": "r²SCAN", "program": "dft", "energy_above_hull_meV_per_atom": 43, "magnetic_order": "none"}, "notes_on_the_results": {"notes": ["By Löwdin's projections, Sn's valence shell holds 1.74 s and 2.56 p electrons. These counts move charge from anions to cations, so they compare only between sites with like neighbours, and to about 0.03 electron. In a few test crystals an s electron was worth about +3.6 mm/s of shift, and a p electron −0.4.", "The remaining notes are on the crystal's structure and ground state.", "The crystal's relaxation began in space group P2_12_12_1 with 16 atoms in the primitive cell, and ended within 0.03 Å of the higher symmetry of space group Fm-3m.", "The crystal lies 43 meV per atom above another structure of this formula, a measured one (COD 1510301) in space group P6_3/mmc."]}, "run_times": {"this_property": ["r²SCAN single point with electric field gradients, 2 runs (2 atoms): 7 s (20×20×20 k-mesh) and 11 s (28×28×28 k-mesh) on 4 vCPUs (AMD EPYC).", "r²SCAN single point (2 atoms, 17×17×17 k-mesh): 5 s on 4 vCPUs (AMD EPYC).", "Together these used 92 vCPU-seconds."]}}